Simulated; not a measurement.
{"formula": "K2AgFeF6", "space_group": "Fm-3m", "property": "electric field gradients and quadrupole couplings", "method": {"name": "r²SCAN+U (U = 2.5 eV on Fe)", "program": "dft", "known_error": "In our tests on 74 crystals, none a known magnet or with a U, 83 quadrupole couplings lay typically 10% from the measured ones, but small ones can be far off, and in four salts with nearly degenerate d orbitals Fe's Mössbauer splittings were mostly 1.6 to 3 times too large."}, "notes": ["The gradients are for atoms at rest. Vzz is the tensor's principal value of largest size.", "The gradients are those of the magnetic state, whose order, uneven filling of the orbitals or slight distortion can give a site a gradient or an asymmetry that the structure's symmetry forbids. Where it makes a site's atoms differ, the largest is given.", "The remaining notes are on the crystal's structure and ground state.", "In our tests on five chlorides and bromides, the gap in r²SCAN with a U was up to 1.5 eV too narrow. We have tested no fluoride, whose gap may be several eV too narrow.", "r²SCAN+U can choose the wrong magnetic order, or give one to a crystal that really has none."], "caution": "The crystal's structure or ground state is in some doubt; see the notes after the results.", "values": {"sites": {"K": {"Vzz_1e21_V_per_m2": 0.0}, "Ag": {"Vzz_1e21_V_per_m2": 0.16, "asymmetry": 0.0}, "Fe": {"Vzz_1e21_V_per_m2": -0.018, "asymmetry": 0.0}, "F": {"Vzz_1e21_V_per_m2": 7.55, "asymmetry": 0.0, "Vzz_axis": "along ⟨100⟩ (towards a neighbouring Fe)"}}}, "structure": {"cell": {"a": 8.577}, "sites": [["K", "8c", 0.25, 0.25, 0.25], ["Ag", "4a", 0, 0, 0], ["Fe", "4b", 0.5, 0.5, 0.5], ["F", "24e", 0.2745, 0, 0]], "relaxed_in": "r²SCAN+U (U = 2.5 eV on Fe)", "starting_structure": "a calculated one from the Materials Project"}, "ground_state": {"method": "r²SCAN+U", "program": "dft", "energy_above_hull_meV_per_atom": 19, "magnetic_order": "antiferromagnetic"}, "notes_on_the_results": {"notes": ["Among the atoms of F, Vzz lies along 3 different directions.", "By Löwdin's projections, F's p orbital along the axis of Vzz holds 1.85 electrons, and the two across it 1.95 each on average. These counts move charge from anions to cations, so they compare only between sites with like neighbours, and to about 0.03 electron. In our tests an imbalance of under 0.2 electron followed the gradient poorly.", "The remaining notes are on the crystal's structure and ground state.", "Another structure of this formula, one from OQMD in space group R-3, lies 12 meV per atom below the crystal."]}, "run_times": {"this_property": ["r²SCAN+U single point with electric field gradients (20 atoms, 108 k-points, spin-polarised): 25 s on 4 vCPUs (AMD EPYC).", "r²SCAN+U single point (20 atoms, 108 k-points, spin-polarised): 60 s on 4 vCPUs (Intel Xeon).", "Together these used 5.7 vCPU-minutes."]}}